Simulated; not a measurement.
{"formula": "Pb6In10S21", "space_group": "C2/m", "property": "effective masses", "method": {"name": "r²SCAN without spin–orbit coupling or phonons, as the bare bands' conductivity masses, averaged over each edge's carriers at 300 K", "program": "The DFT code and BoltzTraP2 26.3.1", "known_error": "In our tests against HSE06 with spin–orbit coupling, r²SCAN's mean masses were 8% off for the electrons of 12 semiconductors and 13% off for the holes of nine, which were mostly too light."}, "notes": ["A carrier's mass is the harmonic mean over directions.", "The distance to the next band is the least at one k-point, among the states within 0.1 eV of the edge.", "Spin–orbit coupling on its heavy atoms can change the masses markedly.", "Coordinates of k are in the reciprocal axes of the conventional cell."], "caution": "The crystal's structure or ground state is in some doubt; see the notes after the results.", "values": {"electron_mass_mₑ": 0.64, "electron_masses_by_direction_mₑ": {"along b": 0.42, "along [101]": 0.71, "at 26° from c": 1.1}, "electron_density_of_states_mass_mₑ": 0.64, "effective_density_of_conduction_states_at_300_K_per_cm3": 1.3e+19, "conduction_bottom_at": "zone-boundary point k = (0, 0, 0.5)", "distance_to_the_next_conduction_band_eV": 0.02, "hole_mass_mₑ": 1.8, "hole_masses_by_direction_mₑ": {"along c": 0.96, "along b": 1.8, "normal to the bc plane": 17}, "hole_density_of_states_mass_mₑ": 2.2, "effective_density_of_valence_states_at_300_K_per_cm3": 8.1e+19, "valence_top_at": "zone-boundary point k = (1, 0, 0)", "distance_to_the_next_valence_band_eV": 0.11}, "structure": {"cell": {"a": 27.788, "b": 3.878, "c": 15.84, "beta": 95.57}, "sites": [["Pb", "4i", 0.0491, 0, 0.4283], ["Pb", "4i", 0.0753, 0, 0.7053], ["Pb", "4i", 0.1361, 0, 0.2407], ["In", "4i", 0.1, 0, 0.9809], ["In", "4i", 0.2151, 0, 0.6913], ["In", "4i", 0.2639, 0, 0.108], ["In", "4i", 0.3122, 0, 0.5161], ["In", "4i", 0.4866, 0, 0.8721], ["S", "2a", 0, 0, 0], ["S", "4i", 0.0263, 0, 0.2351], ["S", "4i", 0.1509, 0, 0.5637], ["S", "4i", 0.1955, 0, 0.9751], ["S", "4i", 0.2361, 0, 0.4021], ["S", "4i", 0.2811, 0, 0.8128], ["S", "4i", 0.3271, 0, 0.2398], ["S", "4i", 0.3817, 0, 0.6336], ["S", "4i", 0.3981, 0, 0.905], ["S", "4i", 0.4215, 0, 0.126], ["S", "4i", 0.4657, 0, 0.4052]], "relaxed_in": "r²SCAN", "starting_structure": "a measured one from the Crystallography Open Database"}, "ground_state": {"method": "r²SCAN", "program": "dft", "energy_above_hull_meV_per_atom": 2, "magnetic_order": "none"}, "notes_on_the_results": {"notes": ["The remaining notes are on the crystal's structure and ground state.", "Spin–orbit coupling narrows the gap in r²SCAN little, if at all. In our tests on such compounds of Pb, Bi or Po, that gap was typically 20 to 30% narrower than HSE06's, which may itself be too wide."]}, "run_times": {"this_property": ["r²SCAN single point with band energies, 5 runs (37 atoms, 20 k-points): from 20 s (bands at 30 k-points) to 4.1 min (bands at 320 k-points) on 16 vCPUs, summing to 8.4 min.", "BoltzTraP2, band interpolation and Boltzmann transport (37 atoms, 7 bands, 300 irreducible k-points): 3 s on 4 vCPUs (AMD EPYC).", "Together these used 2.2 vCPU-hours."]}}